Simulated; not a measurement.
{"material": "Nb(110) on VSi-ended V₃Si(001) (A15 structure)", "family": "metal films on silicides and a germanide", "design": {"metal": "Nb(110)", "substrate": "V3Si(001):VSi"}, "interface": "Nb(110) on VSi-ended V₃Si(001) (A15 structure)", "metal_structure": "bcc", "model": "A clean film on a clean face, at 0 K. It is strained to a common cell with at least six of its atoms to a layer, and never to a smaller one or a multiple of that, even where the two lattices match, so it usually meets the face at many different sites. The work of adhesion is the work to part them, or twice the metal's surface energy if that is less. The contact angle follows from it by the Young–Dupré equation.", "method": "r²SCAN+rVV10 with PAW at 450 eV, in the DFT code. The learned potential PET-MAD searched for the face's reconstruction and the film's placing, and DFT relaxed the lowest that it found, with the ceramic's lower half held and the film's outer layers rigid. There is no dipole correction. Each material's crystal and surface energy, and an insulator's band edges, were calculated once beforehand, and aren't among this design's timed runs.", "check_against_measurements": {"summary": "No measurement of wetting was found for these crystals, so the values are unchecked. On insulating oxides and halides, the same method's changes were 0.73 J/m² off, against 0.84 for predicting none.", "properties": {}}, "warnings": ["This face's ending names its highest atoms, or an ionic crystal's highest cation, which needn't make up its whole outer plane."], "work_of_adhesion_J_per_m2": 4.57, "work_to_part_J_per_m2": 4.57, "work_to_part_before_sides_relax_J_per_m2": 4.82, "work_to_part_by_PET_MAD_J_per_m2": 4.03, "given_back_as_sides_relax_J_per_m2": {"film": 0.17, "ceramic": 0.07}, "contact_angle_degrees": 32, "metal_surface_energy_J_per_m2": 2.48, "ceramic_surface_energy_mean_of_both_faces_J_per_m2": 2.97, "first_layer_above_highest_ceramic_atom_angstrom": 2.15, "first_layer_to_nearest_ceramic_atom": {"Nb–V": {"least_angstrom": 2.57, "mean_angstrom": 2.64, "film_atoms": 14, "film_atoms_near_the_least": 14, "near_means_within_angstrom": 0.35}, "Nb–Si": {"least_angstrom": 2.64, "mean_angstrom": 2.79, "film_atoms": 14, "film_atoms_near_the_least": 13, "near_means_within_angstrom": 0.35}}, "in_the_top_angstrom_of_a_cell_of_the_bare_face": "1 Si and 3 V", "area_angstrom2": 109.0, "film_principal_strains": [0.0119, 0.0017], "angle_as_laid_between_film_shortest_in_plane_bond_and_face_shortest_repeat_degrees": 35.5, "k_mesh": [5, 1, 1], "crystals": ["V₃Si is indexed in Pm-3n, with a = 4.668 Å, as DFT relaxed it. It started from the Crystallography Open Database's entry 2300555, which PET-MAD relaxed first."], "structure_relaxed_by_PET_MAD": {"cell_angstrom": [[4.668, 0.0, 0.0], [0.0, 23.342, 0.0], [0.0, 0.0, 28.298]], "elements": ["V", "V", "V", "V", "V", "V", "V", "V", "V", "V", "Si", "Si", "Si", "Si", "Si", "V", "V", "V", "V", "V", "V", "V", "V", "V", "V", "V", "V", "V", "V", "V", "Si", "Si", "Si", "Si", "Si", "V", "V", "V", "V", "V", "V", "V", "V", "V", "V", "V", "V", "V", "V", "V", "Si", "Si", "Si", "Si", "Si", "V", "V", "V", "V", "V", "V", "V", "V", "V", "V", "V", "V", "V", "V", "V", "Si", "Si", "Si", "Si", "Si", "V", "V", "V", "V", "V", "Nb", "Nb", "Nb", "Nb", "Nb", "Nb", "Nb", "Nb", "Nb", "Nb", "Nb", "Nb", "Nb", "Nb", "Nb", "Nb", "Nb", "Nb", "Nb", "Nb", "Nb", "Nb", "Nb", "Nb", "Nb", "Nb", "Nb", "Nb", "Nb", "Nb", "Nb", "Nb", "Nb", "Nb", "Nb", "Nb", "Nb", "Nb", "Nb", "Nb", "Nb", "Nb", "Nb", "Nb", "Nb", "Nb", "Nb", "Nb", "Nb", "Nb", "Nb", "Nb", "Nb", "Nb", "Nb", "Nb"], "positions_angstrom": [[2.263, 19.859, 13.488], [2.227, 1.098, 13.448], [2.516, 5.795, 13.452], [2.215, 10.525, 13.493], [2.504, 15.234, 13.533], [2.271, 22.161, 13.478], [2.503, 3.436, 13.537], [2.215, 8.143, 13.499], [2.516, 12.873, 13.455], [2.221, 17.572, 13.449], [4.593, -0.08, 13.575], [4.851, 4.616, 13.589], [4.546, 9.334, 13.588], [4.852, 14.056, 13.589], [4.585, 18.753, 13.576], [4.61, 21.008, 12.492], [4.682, 2.287, 12.59], [4.695, 6.984, 12.597], [4.697, 11.689, 12.598], [4.678, 16.388, 12.592], [1.14, 0.004, 11.261], [1.212, 4.653, 11.238], [1.154, 9.337, 11.291], [1.212, 14.018, 11.238], [1.138, 18.669, 11.264], [3.479, -0.02, 11.236], [3.547, 4.653, 11.295], [3.487, 9.335, 11.246], [3.548, 14.02, 11.295], [3.477, 18.69, 11.236], [2.293, 21.006, 11.228], [2.349, 2.328, 11.248], [2.347, 6.999, 11.243], [2.348, 11.674, 11.243], [2.348, 16.345, 11.248], [-0.028, 21.008, 10.11], [0.012, 2.331, 10.128], [0.013, 7.0, 10.131], [0.014, 11.675, 10.131], [0.01, 16.344, 10.129], [2.334, 19.841, 8.934], [2.334, 1.167, 8.934], [2.334, 5.836, 8.934], [2.334, 10.504, 8.934], [2.334, 15.172, 8.934], [2.334, 22.175, 8.934], [2.334, 3.501, 8.934], [2.334, 8.17, 8.934], [2.334, 12.838, 8.934], [2.334, 17.507, 8.934], [0.0, 0.0, 8.934], [0.0, 4.668, 8.934], [0.0, 9.337, 8.934], [0.0, 14.005, 8.934], [0.0, 18.674, 8.934], [4.668, 21.007, 7.685], [4.668, 2.334, 7.685], [4.668, 7.002, 7.685], [4.668, 11.671, 7.685], [4.668, 16.339, 7.685], [1.12, 0.0, 6.643], [1.12, 4.669, 6.643], [1.12, 9.337, 6.643], [1.12, 14.006, 6.643], [1.12, 18.674, 6.643], [3.548, 23.342, 6.643], [3.548, 4.668, 6.643], [3.548, 9.336, 6.643], [3.548, 14.005, 6.643], [3.548, 18.673, 6.643], [2.334, 21.008, 6.595], [2.334, 2.334, 6.595], [2.334, 7.002, 6.595], [2.334, 11.671, 6.595], [2.334, 16.339, 6.595], [0.0, 21.008, 5.5], [0.0, 2.334, 5.5], [0.0, 7.002, 5.5], [0.0, 11.671, 5.5], [0.0, 16.339, 5.5], [3.426, 14.241, 15.905], [5.768, 15.901, 15.669], [3.563, 17.568, 15.717], [6.079, 19.221, 15.862], [3.952, 20.996, 15.394], [6.081, 22.766, 15.856], [3.556, 24.423, 15.722], [5.763, 26.09, 15.665], [3.43, 27.748, 15.904], [5.886, 29.376, 15.687], [3.668, 31.023, 15.655], [6.044, 32.666, 15.894], [3.654, 34.307, 15.656], [5.875, 12.614, 15.684], [3.574, 12.618, 18.117], [5.883, 14.312, 18.136], [3.528, 15.986, 18.138], [5.908, 17.636, 18.105], [3.645, 19.36, 18.078], [6.012, 20.992, 18.108], [3.647, 22.622, 18.078], [5.908, 24.348, 18.105], [3.528, 25.996, 18.139], [5.884, 27.669, 18.134], [3.578, 29.363, 18.117], [5.946, 30.991, 18.12], [3.61, 32.66, 18.13], [5.942, 34.333, 18.119], [3.59, 14.32, 20.468], [5.924, 15.988, 20.468], [3.59, 17.655, 20.468], [5.924, 19.322, 20.468], [3.59, 20.99, 20.468], [5.924, 22.657, 20.468], [3.59, 24.324, 20.468], [5.924, 25.991, 20.468], [3.59, 27.659, 20.468], [5.924, 29.326, 20.468], [3.59, 30.993, 20.468], [5.924, 32.66, 20.468], [3.59, 34.328, 20.468], [5.924, 12.653, 20.468], [3.59, 12.653, 22.798], [5.924, 14.32, 22.798], [3.59, 15.988, 22.798], [5.924, 17.655, 22.798], [3.59, 19.322, 22.798], [5.924, 20.99, 22.798], [3.59, 22.657, 22.798], [5.924, 24.324, 22.798], [3.59, 25.991, 22.798], [5.924, 27.659, 22.798], [3.59, 29.326, 22.798], [5.924, 30.993, 22.798], [3.59, 32.66, 22.798], [5.924, 34.328, 22.798]]}, "structure_relaxed_by_DFT": {"cell_angstrom": [[4.668, 0.0, 0.0], [0.0, 23.342, 0.0], [0.0, 0.0, 28.298]], "elements": ["V", "V", "V", "V", "V", "V", "V", "V", "V", "V", "Si", "Si", "Si", "Si", "Si", "V", "V", "V", "V", "V", "V", "V", "V", "V", "V", "V", "V", "V", "V", "V", "Si", "Si", "Si", "Si", "Si", "V", "V", "V", "V", "V", "V", "V", "V", "V", "V", "V", "V", "V", "V", "V", "Si", "Si", "Si", "Si", "Si", "V", "V", "V", "V", "V", "V", "V", "V", "V", "V", "V", "V", "V", "V", "V", "Si", "Si", "Si", "Si", "Si", "V", "V", "V", "V", "V", "Nb", "Nb", "Nb", "Nb", "Nb", "Nb", "Nb", "Nb", "Nb", "Nb", "Nb", "Nb", "Nb", "Nb", "Nb", "Nb", "Nb", "Nb", "Nb", "Nb", "Nb", "Nb", "Nb", "Nb", "Nb", "Nb", "Nb", "Nb", "Nb", "Nb", "Nb", "Nb", "Nb", "Nb", "Nb", "Nb", "Nb", "Nb", "Nb", "Nb", "Nb", "Nb", "Nb", "Nb", "Nb", "Nb", "Nb", "Nb", "Nb", "Nb", "Nb", "Nb", "Nb", "Nb", "Nb", "Nb"], "positions_angstrom": [[2.28, 19.865, 13.459], [2.205, 1.11, 13.463], [2.527, 5.804, 13.46], [2.22, 10.532, 13.5], [2.485, 15.233, 13.513], [2.288, 22.154, 13.452], [2.483, 3.436, 13.514], [2.224, 8.137, 13.502], [2.525, 12.864, 13.462], [2.203, 17.561, 13.465], [4.592, -0.078, 13.528], [4.843, 4.609, 13.558], [4.557, 9.333, 13.556], [4.844, 14.059, 13.559], [4.586, 18.748, 13.531], [4.624, 21.006, 12.48], [4.666, 2.289, 12.571], [4.702, 6.982, 12.58], [4.699, 11.687, 12.58], [4.666, 16.381, 12.572], [1.139, -0.001, 11.257], [1.211, 4.657, 11.228], [1.16, 9.336, 11.285], [1.211, 14.016, 11.229], [1.138, 18.672, 11.26], [3.474, -0.01, 11.226], [3.532, 4.652, 11.287], [3.482, 9.336, 11.236], [3.532, 14.02, 11.288], [3.473, 18.682, 11.227], [2.288, 21.006, 11.2], [2.348, 2.323, 11.227], [2.344, 6.999, 11.226], [2.344, 11.673, 11.226], [2.347, 16.349, 11.228], [-0.041, 21.008, 10.099], [0.012, 2.331, 10.114], [0.008, 6.999, 10.122], [0.008, 11.674, 10.122], [0.012, 16.342, 10.115], [2.334, 19.841, 8.934], [2.334, 1.167, 8.934], [2.334, 5.836, 8.934], [2.334, 10.504, 8.934], [2.334, 15.172, 8.934], [2.334, 22.175, 8.934], [2.334, 3.501, 8.934], [2.334, 8.17, 8.934], [2.334, 12.838, 8.934], [2.334, 17.507, 8.934], [0.0, 0.0, 8.934], [0.0, 4.668, 8.934], [0.0, 9.337, 8.934], [0.0, 14.005, 8.934], [0.0, 18.674, 8.934], [4.668, 21.007, 7.685], [4.668, 2.334, 7.685], [4.668, 7.002, 7.685], [4.668, 11.671, 7.685], [4.668, 16.339, 7.685], [1.12, 0.0, 6.643], [1.12, 4.669, 6.643], [1.12, 9.337, 6.643], [1.12, 14.006, 6.643], [1.12, 18.674, 6.643], [3.548, 23.342, 6.643], [3.548, 4.668, 6.643], [3.548, 9.336, 6.643], [3.548, 14.005, 6.643], [3.548, 18.673, 6.643], [2.334, 21.008, 6.595], [2.334, 2.334, 6.595], [2.334, 7.002, 6.595], [2.334, 11.671, 6.595], [2.334, 16.339, 6.595], [0.0, 21.008, 5.5], [0.0, 2.334, 5.5], [0.0, 7.002, 5.5], [0.0, 11.671, 5.5], [0.0, 16.339, 5.5], [3.408, 14.258, 15.874], [5.754, 15.911, 15.645], [3.566, 17.571, 15.668], [6.063, 19.242, 15.83], [3.889, 20.997, 15.432], [6.064, 22.748, 15.822], [3.565, 24.42, 15.669], [5.754, 26.079, 15.646], [3.411, 27.733, 15.872], [5.864, 29.367, 15.648], [3.675, 31.02, 15.626], [6.065, 32.666, 15.87], [3.669, 34.311, 15.626], [5.857, 12.624, 15.647], [3.568, 12.627, 18.052], [5.851, 14.318, 18.053], [3.513, 15.986, 18.061], [5.903, 17.634, 18.041], [3.651, 19.352, 18.008], [6.016, 20.993, 18.02], [3.651, 22.635, 18.007], [5.903, 24.351, 18.041], [3.512, 26.0, 18.062], [5.853, 27.667, 18.054], [3.571, 29.359, 18.052], [5.955, 30.997, 18.05], [3.643, 32.664, 18.046], [5.952, 34.331, 18.05], [3.586, 14.323, 20.318], [5.92, 15.99, 20.318], [3.586, 17.658, 20.318], [5.92, 19.325, 20.318], [3.586, 20.992, 20.318], [5.92, 22.66, 20.318], [3.586, 24.327, 20.318], [5.92, 25.994, 20.318], [3.586, 27.661, 20.318], [5.92, 29.329, 20.318], [3.586, 30.996, 20.318], [5.92, 32.663, 20.318], [3.586, 34.331, 20.318], [5.92, 12.656, 20.318], [3.586, 12.656, 22.648], [5.92, 14.323, 22.648], [3.586, 15.99, 22.648], [5.92, 17.658, 22.648], [3.586, 19.325, 22.648], [5.92, 20.992, 22.648], [3.586, 22.66, 22.648], [5.92, 24.327, 22.648], [3.586, 25.994, 22.648], [5.92, 27.661, 22.648], [3.586, 29.329, 22.648], [5.92, 30.996, 22.648], [3.586, 32.663, 22.648], [5.92, 34.331, 22.648]]}, "run_times": ["search of a film's placings with PET-MAD (136 atoms): 69 s on 16 vCPUs (Intel Xeon).", "r²SCAN+rVV10 relaxation of a slab, 5 runs (56 to 136 atoms): 27 to 295 s each on 16 vCPUs (AMD EPYC, Intel Xeon)."]}